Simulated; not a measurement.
{"formula": "NiPd2", "space_group": "Immm", "property": "magnetic ground state among collinear orders", "method": {"name": "r²SCAN", "program": "dft", "known_error": "On metals of V to Ni other than oxides and halides in our tests, it told rightly whether a magnet has a net moment or is an antiferromagnet in 82 of 96, made strong magnets' net moments 14% too large on average, and gave moments to 13 of 22 that have no magnetic order. Its competing phases and elements may have used any of our builds. Put on one zero, their energies agreed within 0.13 meV per atom in nine of ten, but about one magnetic run in fifty ended in another state."}, "notes": ["The moments are spins alone, and a site's is that within a sphere whose radius is about 0.4 of its atom's shortest bond.", "Moments that are too large can reverse the polarisation's sign, as they do in iron.", "In our tests r²SCAN made most magnetic metals' net moments too large, a few by over half. A weak moment can be several times too large, and even a large one may not be real."], "caution": "Some of these results are doubtful; see the notes after them.", "structure": {"cell": {"a": 2.726, "b": 3.649, "c": 8.311}, "sites": [["Ni", "2a", 0, 0, 0], ["Pd", "4i", 0, 0, 0.34]], "relaxed_in": "r²SCAN", "starting_structure": "a calculated one from the Alexandria database"}, "values": {"magnetic_order": "ferromagnetic", "kind_of_order_is_decided_in_this_method": true, "net_moment_μB_per_formula_unit": 1.59, "magnetisation_T": 0.45, "site_moments_μB": {"Ni": 1.13, "Pd": 0.28}, "spin_polarisation_at_fermi_level_percent": -68, "list_of_orders": [{"order": "parallel spins", "energy_meV_per_magnetic_atom": 0}, {"order": "spins opposed in none of the Ni–Ni pairs at 2.73 Å, none at 3.65 Å and half at 4.71 Å", "energy_meV_per_magnetic_atom": 23}, {"order": "spins opposed in none of the Ni–Ni pairs at 2.73 Å, none at 3.65 Å and all at 4.71 Å", "energy_meV_per_magnetic_atom": 43}, {"order": "spins opposed in half of the Ni–Ni pairs at 2.73 Å, none at 3.65 Å and 1/4 at 4.71 Å", "energy_meV_per_magnetic_atom": 57}, {"order": "spins opposed in all of the Ni–Ni pairs at 2.73 Å, none at 3.65 Å and half at 4.71 Å", "energy_meV_per_magnetic_atom": 71}]}, "ground_state": {"method": "r²SCAN", "program": "dft", "energy_above_hull_meV_per_atom": 34}, "notes_on_the_results": {"notes": ["By their coarse meshes of k-points, the list's energies can be several meV off.", "The polarisation is averaged over about 0.1 eV, and is negative since it favours the minority spin.", "Another structure of this formula, one from Alexandria in space group I4/mmm, lies 30 meV per atom below the crystal.", "This is the lowest state found from 11 collinear starts. The list's distances and energies, per Ni, are from rougher runs with fewer k-points, on the structure relaxed from parallel spins. With the two compared states relaxed and with the full k-points, the best other state of short period (spins opposed in none of the pairs at 2.73 Å, none at 3.65 Å and all at 4.71 Å) lies 41 meV per Ni higher. An order that turns over less often, as with two layers up and two down, or unevenly, as with one spin in four, lies closer to parallel spins, at +22 meV per Ni with the full k-points, but isn't counted as the best other state. The list leaves out further states, from +63 up.", "In its magnetic order, a distortion strains the crystal by up to 0.7% and shifts atoms by up to 0.02 Å, which is averaged out in the structure that is given.", "The search for the ground state has two passes, and its times and messages cover both. That descent is used where it ends clearly lower. The competing phases had no such descent, so a magnetic one may have a lower state too, which would raise the crystal against it. Other runs, those with parallel spins too, may have ended in higher fillings of the orbitals with no warning, so the differences between the magnetic orders can be off either way.", "The filling of the orbitals can lower the symmetry, and so split sites and k-points that would be equivalent. The space group, polarity and names of k-points here are those of the structure with any slight distortion averaged out. To within 0.01 Å, the relaxed atoms themselves have the space group C2/m."]}}